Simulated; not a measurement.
{"formula": "Na2PdH4", "space_group": "I4/mmm", "property": "Bader charges", "method": {"name": "r²SCAN, with Bader's analysis of the density", "program": "our DFT code", "known_error": "In our tests on over 100 crystals, our DFT code's and VASP's mean charges of an element differed by 0.01 e in the median, and by about 0.3 e at most, in perchlorates, where our DFT code's match a calculation with all the electrons."}, "notes": ["A Bader charge is not an oxidation state: in a salt it's usually smaller, and in an alloy it also counts how the atoms share the space.", "Our own script averages the atoms' charges, and gives any maximum of the density on a bond between two like atoms of a non-metal or metalloid to those atoms.", "The remaining notes are on the crystal's structure and ground state.", "The gap in r²SCAN is typically 20 to 30% too narrow, by our tests."], "values": {"mean_charges_e": {"Na": 0.85, "Pd": -0.14, "H": -0.39}, "mean_basin_volumes_Å3": {"Na": 9.5, "Pd": 27.0, "H": 11.1}}, "structure": {"cell": {"a": 5.274, "c": 6.511}, "sites": [["Na", "4d", 0, 0.5, 0.25], ["Pd", "2a", 0, 0, 0], ["H", "8h", 0.22, 0.22, 0]], "relaxed_in": "r²SCAN", "starting_structure": "a calculated one from the Materials Project"}, "ground_state": {"method": "r²SCAN", "program": "our DFT code", "energy_above_hull_meV_per_atom": 0, "magnetic_order": "none"}, "run_times": {"this_property": ["Our DFT code, r²SCAN single point with Bader charges (7 atoms, 432 k-points): 5 s on 4 vCPUs (AMD EPYC)."]}}